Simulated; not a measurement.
{"formula": "YMgCuGa", "space_group": "F-43m", "property": "optical response and colour of a metal", "method": {"name": "r²SCAN", "program": "dft", "known_error": "In our tests on 21 metals, its reflectance near 633 nm missed the measured one by 4 percentage points in the median, but by 19 to 28 in copper, TiN and AuAl₂, and in an earlier test by 38 in VN."}, "notes": ["The spectrum is that of independent particles, without local fields or spin–orbit coupling. The free electrons' damping isn't calculated, but taken as 0.1 eV. The transitions between bands are smeared by 0.1 eV, and their lifetimes, which would smooth peaks and dips, are left out.", "A reflectance is a flat surface's at normal incidence, and the colour is that of its mirror reflection in daylight. They and ε are means over polarisations. The film is free-standing and has that mean ε, and the sunlight is AM1.5G. The sphere is far smaller than the wavelength, and a value for a range is a mean over photon energy. The dip is the lowest clear local minimum from 390 to 750 nm, and its place is only rough.", "r²SCAN puts the filled d bands of Cu too high, so any transitions from them begin too low, in a true metal by some tenths of an eV.", "The lowest plasmon is taken as the first energy at which ε₁ rises through zero with an ε₂ under 2, or under 5 if that zero is sharp. The strongest peak of energy loss can lie far higher. Over 8 eV ε₁ often grazes zero, so the plasmon can be many eV wide, and another zero could have counted. Its energy hasn't been tested against measurement."], "structure": {"cell": {"a": 6.726}, "sites": [["Y", "4a", 0, 0, 0], ["Mg", "4b", 0.5, 0.5, 0.5], ["Cu", "4c", 0.25, 0.25, 0.25], ["Ga", "4d", 0.75, 0.75, 0.75]], "relaxed_in": "r²SCAN", "starting_structure": "a calculated one from the Alexandria database"}, "values": {"unscreened_plasma_energy_of_free_electrons_eV": 5.43, "lowest_plasmon_eV": 12.99, "interband_onset_eV": null, "reflectance_percent": {"450 nm": 54, "550 nm": 45, "633 nm": 48, "650 nm": 48}, "permittivity_at_633_nm": {"ε1": 0.83, "ε2": 15}, "dip_in_reflectance": {"wavelength_nm": 560, "reflectance_percent": 44}, "interband_ε2": {"0.5 eV": 12, "0.75 eV": 15, "1 eV": 23, "1.25 eV": 27, "1.5 eV": 21, "2 eV": 14, "3 eV": 17, "5 eV": 6.9}, "colour_CIELAB": {"L*": 74, "a*": 3, "b*": -7, "C*": 8}, "sunlight_absorbed_by_an_opaque_piece_percent": 43, "daylight_through_a_10_nm_film_percent": 28, "absorption_of_a_small_sphere_in_water_um2_per_um3": {"400 to 700 nm": 14, "700 to 1350 nm": 6.6}, "mean_interband_ε2_from_800_to_2500_nm": 20}, "ground_state": {"method": "r²SCAN", "program": "dft", "energy_above_hull_meV_per_atom": 87, "magnetic_order": "none"}, "notes_on_the_results": {"notes": ["The mean ε₁ first rises through zero at 1.84 eV, but with an ε₂ of 15 that is too damped to count as a plasmon. The lowest zero that is sharp, or has little loss, is the plasmon at 12.99 eV.", "Up to 8 eV, the mean ε₂ of the transitions between bands has local peaks of 27 at 1.2 eV and 20 at 2.6 eV. It is already over 1 at 0.3 eV, the lowest energy that is looked at, so no onset is given. A clear window, in which it stays under 1 just above the plasmon, is looked for only where the plasmon lies under 5 eV.", "Between 0.5 and 5 eV, a small sphere of it in water absorbs with its most prominent peak at 2.08 eV, where its cross-section for each volume is 14 μm² per μm³ and ε is 2.0 + 14i. By 5 eV that cross-section has risen further, to 77. The sphere's plasmon needs ε₁ near −3.5 and a small ε₂."]}, "run_times": {"this_property": ["r²SCAN single point with independent-particle optics (4 atoms, 9×9×9 k-mesh, 55 bands, k·p interpolation between the k-points): 22 s on 4 vCPUs (AMD EPYC)."]}}